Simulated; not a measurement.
{"fragment": "Mo(N(CH3)2)3", "formula": "MoC6H18N3", "face": "Mo₃Si(110)", "about": "Part of a network of reactions for the thermal atomic layer deposition of Mo3Si on itself. The slab was cut from the crystal at rev-vdW-DF2's lattice (a = 4.891 Å), and is 6.7 Å thick, with its lowest 44% of atoms held and Si outermost. In rev-vdW-DF2 it had the lowest surface energy of 15 endings of 5 low-index faces that aren't polar, each in its smallest cell, at chemical potentials midway between those of the film's equilibria with its two neighbouring solids. In rev-vdW-DF2's tests of this slab with Cl, CO and an adatom, a finer k-mesh than the energies' moved an energy of adsorption by up to 0.008 eV (0.5%), a wider cell (where the site was the same) by 0.005 eV (0.3%), and more held layers by 0.05 eV (3.1%), where the percentages are of those energies' mean size.", "method": "Plane-wave PAW DFT. rev-vdW-DF2 made the structures and vibrations, from starts that learned potentials proposed, and r²SCAN+rVV10, optB88-vdW and RPBE are single points on those structures. optB88-vdW is close kin to rev-vdW-DF2, so their agreement shows little, and RPBE has no dispersion, so it binds large fragments too weakly. A star marks what is adsorbed. Each fragment is alone in its cell on a clean face, where a film that grows is crowded and rough. Energies are electronic, with no zero-point energy unless they say so. The slab is Mo72Si36, with its lowest 48 atoms held, in a cell of 2.03 nm² by 25 Å, with a dipole correction. Its k-mesh is 2×2 shifted for structures and 2×2 shifted for energies, which are extrapolated from a Gaussian smearing of 0.2 eV. Each energy had a search for lower electronic states. rev-vdW-DF2's also tested for a magnet, and the other methods have spin only where it found one. Free molecules and solids were relaxed in rev-vdW-DF2 too, in cells and meshes of their own, and each method has one cutoff for them and the slab. Atoms count as bonded within 1.22 times the sum of their covalent radii plus 0.1 Å, and hollows of different stacking aren't told apart. Wavenumbers are with the slab held still, so by the reduced mass the stretch of a bond to one of its atoms is too low, by up to about half where that atom is much the lighter.", "search": "The learned potential PET-MAD relaxed 112 starts, which were made by docking it at random sites. It then tried 96 changes to the lowest. Another learned potential relaxed 144 more starts. DFT relaxed 4 of the proposed structures.", "known_errors": ["Against 9 binding energies of H, O and small molecules on Ru, Rh and Ir, derived from measurements, the mean absolute error was 0.33 eV (29% of the mean size) in rev-vdW-DF2, 0.49 (43%) in r²SCAN+rVV10, 0.33 (29%) in optB88-vdW and 0.29 (25%) in RPBE. In rev-vdW-DF2, all of them were too strong. RPBE's error is mostly that of NH₃ and two alkanes, which it binds too weakly or not at all. In rev-vdW-DF2, 7 differences between them of over 0.2 eV (0.61 on average) were 25% off, and 100% had the right sign. So rev-vdW-DF2 missed our pass mark (0.2 eV and 25%, with differences under 50% off and 85% right in sign). Trends between faces are barely tested. No measured case had a halogen, a precursor or a large ligand, or was on Mo or a compound.", "In all 26 whole reactions that were checked against tabulated enthalpies (of metal halides, carbonyls and RuO₄), all four methods put the way from the gaseous precursor to the film too far uphill, by a mean 1.6 to 1.9 eV a molecule (47% to 57% of the mean size). Their spread doesn't show this error, and how it's shared among the steps is unknown.", "A random 75 early fragments were searched again, about three times as hard and from another seed. In rev-vdW-DF2 that found a state over 0.1 eV lower (3% of a mean formation energy) in 6 of them, by at most 0.8 eV. The larger ones among them had had about 50 to 65 starts on PET-MAD, where later ones have 112."], "formation_energy_eV": {"reaction": "Mo(solid) + 6 CH4(g) + 3 NH3(g) → Mo(N(CH3)2)3* + 7.5 H2(g)", "rev-vdW-DF2": 3.78, "r²SCAN+rVV10": 4.48, "optB88-vdW": 3.45, "RPBE": 7.15, "range": "3.70 eV, 78% of their mean size (1.03 eV without RPBE)", "signs": "agree"}, "in_rev-vdW-DF2": {"bonded": "Mo to 3 Mo and 1 Si; N to 1 Mo (×2)", "bonds_to_the_slab_Å": {"Mo1–Mo(s)": [2.42, 3.18, 3.18], "Mo1–Si(s)": [2.52], "N15–Mo(s)": [2.27], "N24–Mo(s)": [2.27]}, "own_bonds_Å": {"Mo1–N6": 1.97, "C2–N6": 1.45, "N6–C7": 1.46, "Mo1–N15": 2.16, "C11–N15": 1.48, "N15–C16": 1.48, "Mo1–N24": 2.16, "C20–N24": 1.48, "N24–C25": 1.48}, "bader_charge_e": -0.09, "bader_charges_e": {"Mo1": 1.16, "C2": 0.33, "N6": -1.03, "C7": 0.32, "C11": 0.29, "N15": -1.07, "C16": 0.3, "C20": 0.3, "N24": -1.07, "C25": 0.29}, "work_function_eV": {"clean": 4.7, "with_it": 3.88}, "d_band_centre_of_the_bonded_atoms_when_clean_eV": -0.28, "largest_move_of_a_slab_atom_Å": 0.28, "wavenumbers_cm-1": "60 65 92 99 108 120 134 170 173 184 185 203 208 232 233 251 252 281 289 292 302 316 317 329 369 452 453 499 502 535 890 892 930 990 991 1015 1042 1060 1061 1089 1092 1100 1114 1114 1134 1177 1179 1215 1374 1374 1375 1395 1397 1401 1407 1413 1413 1418 1419 1424 1425 1430 1431 1437 1437 1450 2866 2873 2877 2881 2901 2901 2909 2917 2927 2928 2957 2958 2980 3007 3009 3010 3012 3020", "poses_and_their_eV_above_it_on_the_structures_mesh": [["Mo to 3 Mo and 1 Si; N to 1 Mo (×2)", 0.0], ["Mo to 3 Mo and 3 Si; N to 1 Si (×3)", 0.17], ["Mo to 2 Mo and 2 Si; N to 1 Si (×2)", 0.19], ["Mo to 3 Mo and 2 Si; N to 1 Mo; N to 1 Si", 0.5]], "structure_Å": "Mo1 0.00 0.00 1.62; C2 0.71 0.25 4.54; H3 0.75 1.21 5.08; H4 1.35 -0.47 5.08; H5 -0.33 -0.12 4.57; N6 1.16 0.41 3.16; C7 2.53 0.90 3.11; H8 2.86 1.02 2.07; H9 3.22 0.19 3.62; H10 2.62 1.87 3.62; C11 -2.71 1.14 2.50; H12 -3.16 0.33 1.91; H13 -3.43 1.98 2.52; H14 -2.55 0.79 3.54; N15 -1.43 1.59 1.91; C16 -0.96 2.71 2.77; H17 -1.66 3.56 2.70; H18 -0.90 2.38 3.82; H19 0.03 3.05 2.45; C20 0.95 -2.71 2.77; H21 0.94 -3.81 2.70; H22 0.79 -2.42 3.82; H23 1.94 -2.36 2.45; N24 -0.11 -2.14 1.91; C25 -1.39 -2.59 2.50; H26 -2.25 -2.24 1.91; H27 -1.49 -2.22 3.54; H28 -1.43 -3.69 2.53; Mo(s) -1.62 1.92 -0.33; Mo(s) -0.06 -2.51 -0.33; Mo(s) 1.05 0.37 -0.53; Si(s) -1.71 -0.60 -0.12"}, "run_times": ["a search for a fragment's poses with the learned potential PET-MAD (136 atoms): 1,339 s on 16 vCPUs (Intel Xeon).", "relaxations with a learned potential, and not DFT (136 atoms): 35 s on one shared H100.", "rev-vdW-DF2 relaxation of a slab, 5 runs (108 to 136 atoms): 55 to 911 s each on 16 vCPUs (AMD EPYC, Intel Xeon).", "rev-vdW-DF2 single point on a slab, with a search for lower electronic states, 3 runs (108 to 136 atoms): 33 to 459 s each on 16 vCPUs (AMD EPYC).", "r²SCAN+rVV10 single point on a slab, with a search for lower electronic states, 2 runs (108 to 136 atoms): 122 to 479 s each on 16 vCPUs (AMD EPYC, Intel Xeon).", "optB88-vdW single point on a slab, with a search for lower electronic states, 2 runs (108 to 136 atoms): 48 to 65 s each on 16 vCPUs (AMD EPYC).", "RPBE single point on a slab, with a search for lower electronic states, 2 runs (108 to 136 atoms): 31 to 118 s each on 16 vCPUs (AMD EPYC, Intel Xeon).", "rev-vdW-DF2 force constants of an adsorbate by finite differences in the DFT code, 5 runs (136 atoms): 1,426 to 2,449 s each on 16 vCPUs (AMD EPYC, Intel Xeon)."]}